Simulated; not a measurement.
{"formula": "La5Co2Au", "space_group": "I4/mcm", "property": "magnetic ground state among collinear orders", "method": {"name": "r²SCAN", "program": "dft", "known_error": "On metals of V to Ni other than oxides and halides in our tests, it told rightly whether a magnet has a net moment or is an antiferromagnet in 82 of 96, made strong magnets' net moments 14% too large on average, and gave moments to 13 of 22 that have no magnetic order. Its competing phases and elements may have used any of our builds. Put on one zero, their energies agreed within 0.13 meV per atom in nine of ten, but about one magnetic run in fifty ended in another state."}, "notes": ["The moments are spins alone, and a site's is that within a sphere whose radius is about 0.4 of its atom's shortest bond.", "A label such as La2 counts that element's sites, in the structure's order.", "The values with spin–orbit coupling rest on a further run, with no atom moved and the spins started along c. All the others leave it out.", "r²SCAN puts the magnetic metals Cr, Fe and Co too low in energy beside many of their compounds, so one that has been made can seem unstable, most of all where that element is among its competing phases.", "Plain r²SCAN's moments in the antiferromagnetic metals that we tested were about right where the measured ones are large, but 1 to 2 μB too high where those are about 2 μB or less. Plain r²SCAN also gives moments, small or large, to many metals that have no magnetic order."], "caution": "Some of these results are doubtful; see the notes after them.", "values": {"magnetic_order": "antiferromagnetic", "kind_of_order_is_decided_in_this_method": true, "net_moment_μB_per_formula_unit": 0.0, "site_moments_μB": {"La2": [0.17, -0.17, 0.08, -0.08], "Co": [1.03, -1.03]}, "with_spin_orbit": {"sizes_of_spin_moments_μB": {"La": {"from": 0.0, "to": 0.16}, "Co": 1.01}}, "without_it_on_the_same_k_points": {"sizes_of_spin_moments_μB": {"La": {"from": 0.0, "to": 0.16}, "Co": 1.03}}, "list_of_orders": [{"order": "the ground state's order (spins opposed in none of the Co–Co pairs at 2.96 Å, half at 4.39 Å, all at 6.21 Å and all at 7.10 Å)", "energy_meV_per_magnetic_atom": -56}, {"order": "spins opposed in none of the Co–Co pairs at 2.96 Å, all at 4.39 Å, none at 6.21 Å and none at 7.10 Å", "energy_meV_per_magnetic_atom": -34}, {"order": "spins opposed in none of the Co–Co pairs at 2.96 Å, all at 4.39 Å, none at 6.21 Å and all at 7.10 Å", "energy_meV_per_magnetic_atom": -25}, {"order": "parallel spins on Co (0.7 μB on Co)", "energy_meV_per_magnetic_atom": 0}, {"order": "spins opposed in all of the Co–Co pairs at 2.96 Å, half at 4.39 Å, all at 6.21 Å and half at 7.10 Å (0.8 μB on Co)", "energy_meV_per_magnetic_atom": 3.9}]}, "structure": {"cell": {"a": 7.945, "c": 13.562}, "sites": [["La", "4c", 0, 0, 0], ["La", "16l", 0.16, 0.66, 0.1347], ["Co", "8h", 0.3682, 0.8682, 0], ["Au", "4a", 0, 0, 0.25]], "relaxed_in": "r²SCAN", "starting_structure": "a calculated one from the Alexandria database"}, "ground_state": {"method": "r²SCAN", "program": "dft", "energy_above_hull_meV_per_atom": 68}, "notes_on_the_results": {"notes": ["By their coarse meshes of k-points, the list's energies can be several meV off.", "Spins are parallel out to 2.96 Å, and opposed in half of the Co–Co pairs at 4.39 Å and in all at 6.21 Å. The spins form alternating (110) layers, 1.5 to 2.7 Å apart.", "This is the lowest state found from 18 collinear starts. The list's distances and energies, per Co, are from rougher runs with fewer k-points, on one structure close to the final one. With the two compared states relaxed and with the full k-points, this state lies 40 meV per Co below parallel spins. The list leaves out further states, from +5.0 up.", "In its magnetic order, a distortion strains the crystal by up to 0.6% and shifts atoms by up to 0.03 Å, which is averaged out in the structure that is given."]}}